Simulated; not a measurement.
{"formula": "As2Te3", "space_group": "C2/m", "property": "a dopant's or impurity's charge states, levels and formation energy", "of": {"defect": "interstitial F"}, "series": ["Guests between the atoms in As2Te3 (C2/m)", "F between the atoms in different crystals"], "results": {"r²SCAN+rVV10": {"method": {"name": "r²SCAN+rVV10 supercell at one k-point, searched from several starting structures in PBEsol, corrected for its size, and set against HSE06's band edges", "program": "VASP 6.6.1 for the supercells and the alignment of the band edges, and our DFT code for the host's permittivities, gap in HSE06 and competing phases, with our own scripts for the search, the relaxations and the size correction", "known_error": "As it's run here, against 10 measured levels of interstitials (all in Si or Ge), this method was 0.08 eV off on average, or 7% of the gap (18% at worst), where guessing mid-gap is 27% off. Any that it didn't find in the gap (2) count as at its edge. That passed our mark. For impurities of all sorts it missed our pass mark in Ge, since it lacked over a fifth of the levels and it often mistook the change from one guest to another: 29 levels were 24% of the gap off on average, and mostly too high. The tests of the method as it's run here weren't blind: the calculation, and our rules for which values count, were refined after results on those cases had been seen, though nothing was fitted to them. Formation energies were checked only for 8 interstitial 3d metals in Si, and were 0.43 eV (16%) from measured ones on average, and mostly too low.", "formation_energies": "They are VASP's, and aren't shifted to our DFT code's, since no repeat in that code gave one. Only one of the host's elements is set by our DFT code's formation energy of the host. VASP's PAW files here are lighter, and on 247 binary compounds such files' formation energies differed from our DFT code's by 2% on average, but by up to 0.6 eV an ion in oxides."}, "values": {"stable_charges": null, "transition_levels": null, "formation_energy_with_fermi_level_at_valence_band_top_eV": null, "formation_energy_with_fermi_level_in_mid_gap_eV": null}}, "HSE06": {"method": {"name": "HSE06 supercell at one k-point, with the atoms relaxed from where r²SCAN+rVV10 left them after a search in PBEsol, and corrected for its size", "program": "Our DFT code, after the semilocal runs in VASP 6.6.1, with our own scripts for the search, the relaxations and the size correction", "known_error": "As it's run here, against 9 measured levels of interstitials (all in Si or Ge), this method was 0.13 eV off on average, or 12% of the gap (28% at worst), where guessing mid-gap is 26% off. Any that it didn't find in the gap (2) count as at its edge. That missed our pass mark, since it lacked over a fifth of the levels. It gave no value for 1 more. For impurities of all sorts it missed our pass mark in Ge, since it lacked over a fifth of the levels and it often mistook the change from one guest to another: 30 levels were 24% of the gap off on average, and mostly too high. The tests of the method as it's run here weren't blind: the calculation, and our rules for which values count, were refined after results on those cases had been seen, though nothing was fitted to them."}, "values": {"stable_charges": null, "transition_levels": null}}, "DD-RSH-CAM": {"method": {"name": "DD-RSH-CAM supercell at one k-point, with the atoms relaxed from where r²SCAN+rVV10 left them after a search in PBEsol, and corrected for its size", "program": "Our DFT code, after the semilocal runs in VASP 6.6.1, with our own scripts for the search, the relaxations and the size correction", "known_error": "As it's run here, against 9 measured levels of interstitials (all in Si or Ge), this method was 0.23 eV off on average, or 20% of the gap (54% at worst), and mostly too high, where guessing mid-gap is 26% off. Any that it didn't find in the gap (2) count as at its edge. That missed our pass mark, since it lacked over a fifth of the levels. It gave no value for 1 more. For impurities of all sorts it missed our pass mark in Ge, since it lacked over a fifth of the levels and it often mistook the change from one guest to another: 30 levels were 23% of the gap off on average, and mostly too high. The tests of the method as it's run here weren't blind: the calculation, and our rules for which values count, were refined after results on those cases had been seen, though nothing was fitted to them."}, "values": {"stable_charges": null, "transition_levels": null}}}, "explaining_quantities": {"about": "These are for the first supercell, and the charges that came out stable, except those whose energy is only an estimate. Each functional relaxes from the last one's structure, and stops once it's predicted to gain under 8 meV more (16 in r²SCAN, after its first step), so distances may be a few hundredths of an Å off its own minimum, or still the last one's. One k-point can split bonds that should be equal, by as much as 6% for a soft centre in a narrow gap, and so a splitting of that size doesn't show a real distortion. A guest's move off its site may be false too. Orbitals are Kohn–Sham ones at the supercell's one k-point, which misses the band edges, and count from that functional's own valence-band top with no correction for the cell's charge, so they aren't transition levels. The nearest atoms needn't all be bonded.", "host_band_edges_on_r²SCAN+rVV10's_structure_with_the_mean_potentials_aligned": {"r²SCAN+rVV10": {"valence_band_top_eV": 0.0, "conduction_band_bottom_eV": 0.52}, "HSE06": {"valence_band_top_eV": -0.15, "conduction_band_bottom_eV": 0.61}}, "r²SCAN+rVV10": {"moments_and_shares": "within VASP's atomic spheres", "by_charge": {"+1": {"is_settled": false, "nearest_atoms_Å": {"As": [3.05, 3.07], "Te": [2.7]}, "largest_move_of_a_host_atom_Å": 1.5, "the_cell's_moment_μB": 0, "highest_filled_orbital": {"eV": -0.02, "percent_on_the_guest": 0}, "lowest_empty_orbital": {"eV": 0.7, "percent_on_the_guest": 1}}, "-1": {"is_settled": false, "nearest_atoms_Å": {"Te": [2.55, 2.71, 3.13, 3.14], "As": [2.9, 2.95]}, "largest_move_of_a_host_atom_Å": 0.22, "the_cell's_moment_μB": 0, "highest_filled_orbital": {"eV": -0.12, "percent_on_the_guest": 2}, "lowest_empty_orbital": {"eV": 0.62, "percent_on_the_guest": 1}}}}, "HSE06": {"moments_and_shares": "Hirshfeld's and Voronoi's, in our DFT code", "by_charge": {"+1": {"is_settled": false, "nearest_atoms_Å": {"As": [3.08, 3.09], "Te": [2.72]}, "largest_move_of_a_host_atom_Å": 1.56, "the_cell's_moment_μB": 0, "highest_filled_orbital": {"eV": -0.04, "percent_on_the_guest": 0}, "lowest_empty_orbital": {"eV": 1.0, "percent_on_the_guest": 1}}, "-1": {"is_settled": false, "nearest_atoms_Å": {"Te": [2.72, 3.14, 3.15], "As": [2.92, 2.98]}, "largest_move_of_a_host_atom_Å": 0.24, "the_cell's_moment_μB": 0, "highest_filled_orbital": {"eV": -0.15, "percent_on_the_guest": 1}, "lowest_empty_orbital": {"eV": 0.88, "percent_on_the_guest": 1}}}}, "DD-RSH-CAM": {"moments_and_shares": "Hirshfeld's and Voronoi's, in our DFT code", "by_charge": {"+1": {"is_settled": false, "nearest_atoms_Å": {"As": [3.1, 3.11], "Te": [2.74]}, "largest_move_of_a_host_atom_Å": 1.54, "the_cell's_moment_μB": 0, "highest_filled_orbital": {"eV": -0.04, "percent_on_the_guest": 0}, "lowest_empty_orbital": {"eV": 0.86, "percent_on_the_guest": 1}}, "-1": {"is_settled": false, "nearest_atoms_Å": {"Te": [2.55, 2.69, 3.15, 3.15], "As": [2.94, 2.97]}, "largest_move_of_a_host_atom_Å": 0.24, "the_cell's_moment_μB": 0, "highest_filled_orbital": {"eV": -0.14, "percent_on_the_guest": 1}, "lowest_empty_orbital": {"percent_on_the_guest": 1}}}}}, "structure": {"host": {"relaxed_in": "r²SCAN+rVV10", "relaxed_by": "our DFT code", "cell": {"a": 14.613, "b": 4.022, "c": 9.989, "beta": 94.73}, "sites": [["As", "4i", 0.1175, 0, 0.4386], ["As", "4i", 0.2951, 0, 0.8586], ["Te", "4i", 0.1283, 0, 0.9679], ["Te", "4i", 0.2785, 0, 0.3361], ["Te", "4i", 0.4653, 0, 0.7121]], "starting_structure": "a measured one from the Crystallography Open Database"}, "defect_in_r²SCAN+rVV10": {"supercell_vectors_Å": [[-0.856, 0.0, 9.952], [7.307, -10.054, 0.024], [7.307, 10.054, 0.024]], "the_16_nearest_atoms_from_the_guest_by_charge_Å": {"+1, not settled": [["As", 1.7, 0.0, -0.75], ["Te", -2.58, -0.01, 0.79], ["As", -0.19, 2.11, 2.2], ["As", -0.19, -2.12, 2.21], ["Te", 2.41, 2.07, 1.07], ["Te", 2.41, -2.08, 1.07], ["Te", 0.72, 1.96, -2.66], ["Te", 0.72, -1.97, -2.65], ["Te", -1.13, 3.92, 0.29], ["Te", -1.13, -3.94, 0.29], ["Te", 0.62, -0.01, 4.12], ["As", 1.41, 3.95, -0.7], ["As", 1.41, -3.95, -0.7], ["Te", -3.27, 1.99, -1.99], ["Te", -3.26, -2.02, -1.99], ["Te", -2.78, 2.02, 3.39]], "-1, not settled": [["Te", 1.49, 2.05, 0.02], ["Te", 1.5, -2.06, 0.01], ["Te", -0.61, 0.0, -2.64], ["As", 2.51, -0.01, 1.45], ["As", -0.72, -0.01, 2.86], ["Te", -2.39, -1.98, 0.46], ["Te", -2.39, 1.98, 0.47], ["As", -3.09, 0.0, -1.51], ["Te", 3.24, -0.01, -3.15], ["Te", -0.58, 3.95, -2.55], ["Te", -0.59, -3.96, -2.55], ["Te", 0.29, 1.98, 4.38], ["Te", 0.28, -2.0, 4.37], ["As", 4.15, 2.03, -1.38], ["As", 4.16, -2.05, -1.38], ["Te", -3.21, 0.0, 3.64]]}}}, "notes": {"on all the methods": ["Charges from +1 to −1 were calculated, in a supercell of 50 atoms whose images lie 10.0 Å apart. There, at one mean-value k-point, away from Γ, VASP relaxed 25 defect structures with PBEsol, and then, with r²SCAN+rVV10, the best at each charge that the defect held. A relaxation stops, often at its first step in the second functional, once it is predicted to gain under 4 meV more in the first or 8 meV in the second (16 after its first step), and that gain is counted. One that runs out of steps may have up to 50 meV left. The size correction (after Kumagai and Oba) uses a static permittivity of 21 to 140 by axis.", "At a charge of −1 at least one starting structure didn't settle, or moved atoms too far out for this cell, and is left out.", "Only its likeliest places were calculated, so a lower one may have been missed.", "A guest that takes a host atom's site, and leaves that atom between the others, can count as this defect too, but the search often misses such forms. The values aren't compared with those of the two as separate defects, which may cost less.", "Only the nearest neighbours are listed, so longer bonds may be left out.", "Every value leaves out spin–orbit coupling, which in r²SCAN+rVV10 narrows the host's gap by 0.14 eV (26%).", "The host was relaxed with its symmetry kept. On a coarser k-mesh that both codes took, VASP's gap with the supercell's PAW files differs from our DFT code's in HSE06 by −0.042 eV (−5.5%), and in DD-RSH-CAM by −0.019 eV (−3.1%). The conduction-band bottom is set by our DFT code's gap, so depths below it from VASP's cells would change by as much against VASP's own.", "DD-RSH-CAM's share of exact exchange comes from the electronic permittivity in r²SCAN, and wasn't made self-consistent. Fitted to the screening in the random-phase approximation on r²SCAN's bands, its inverse range is 1.20 Å⁻¹.", "The search can miss a lower structure. In the quickest 59 settled defects of a random sample, twelve further random starting structures at each charge that they held lowered the least energy at some Fermi level by over 0.1 eV in 8, in r²SCAN's first supercell, and by up to 1.3 eV (26% of that gap). This record's search had no such random structures.", "These energies are the first supercell's alone, at one k-point. ", "To scale any error here, 0.1 eV is 13% of this crystal's gap in HSE06. The tests and other runs of ours that the methods' notes cite mostly used earlier builds of the programs."], "on r²SCAN+rVV10": ["The band edges are HSE06's, by our DFT code, 0.8 eV apart, with the top placed by VASP. Aligned by the mean electrostatic potential, HSE06's valence-band top lies 0.15 eV below r²SCAN+rVV10's, and its conduction-band bottom 0.09 eV above r²SCAN+rVV10's, whose gap is 0.52 eV with the supercell's settings. Unless it is said below, a deep level stays put while those edges move, so its depth changes by that edge's shift.", "The defect's levels aren't settled, since at a charge of −1 a rearrangement reached the far half of the cell. Started from the same rearrangement, the perfect supercell gains nothing that matters in PBEsol, so the rearrangement is the defect's own, and reaches too far for this cell.", "The study goes on without counting those runs of the defect, so none of the numbers below is settled. As the Fermi level rises through the gap, the defect's charge goes from +1 to −1. (+1/−1) lies 0.36 eV above the valence-band top and 0.40 eV below the conduction-band bottom. It takes more than one electron at once (negative U), and there the charge 0 lies 0.36 eV higher by a hydrogen-like estimate.", "Formation energy, not settled: 1.10 eV with the Fermi level in mid-gap (0.76 eV at the valence-band top and 0.72 eV at the conduction-band bottom), under the conditions of growth that favour the defect most, with a chemical potential, counted from the element at 0 K, of −3.06 eV for F, in equilibrium with elemental Te and solid AsF₃ from the Materials Project.", "These further numbers aren't settled. Another state at a charge of −1 isn't counted, since a rearrangement reached the far half of the cell. If it is counted, then by r²SCAN+rVV10's own states, at +1, 0 and −1, (+1/−1) lies 0.30 eV above the valence-band top. In PBEsol the perfect supercell rearranges too, and falls by 0.13 eV, so a rearranged cell's energy may include a gain that isn't the defect's. The formation energy in mid-gap is then 0.99 eV, under the conditions of growth that favour the defect most.", "The chemical potentials rest on energies at 0 K in r²SCAN+rVV10, by our DFT code, of the elements, the host and any competing phases, each relaxed within its symmetry and searched for lower magnetic states in small cells. Those phases were picked from lists of known and predicted crystals by earlier calculations and learned potentials' estimates, so one may have been missed. Unmeasured cells that seem to be only the host with a little of the guest weren't counted.", "The potentials depend on a compound that is made of molecules, and is counted as a solid at 0 K. If it's a gas in a real growth, the defect's cost could differ by an eV or more."], "on HSE06": ["The defect's levels aren't settled, since at a charge of −1 a rearrangement reached the far half of the cell. Started from the same rearrangement, the perfect supercell gains nothing that matters in PBEsol, so the rearrangement is the defect's own, and reaches too far for this cell. The study goes on without counting those runs of the defect, so none of the numbers below is settled.", "Our DFT code then relaxed the perfect cell and three of the defect's structures in HSE06, on the same lattice but without dispersion forces. The perfect cell's atoms moved by up to 0.03 Å, which gained 0.08 eV, and the defect's structures were given the same moves beforehand. The valence-band top and the gap of 0.73 eV are HSE06's by our DFT code for the crystal's own cell, whose atoms were relaxed likewise, but on a k-mesh and with its symmetry kept. That narrowed the gap by 0.03 eV.", "At each structure's end our DFT code searched for a lower electronic state, with the net spin free. The atoms were held in that search, so it can miss a state that is lower only once they have moved. For the states that count it found none more than 0.03 eV lower.", "As the Fermi level rises through the gap, the defect's charge goes from +1 to −1. (+1/−1) lies 0.46 eV above the valence-band top and 0.27 eV below the conduction-band bottom. It takes more than one electron at once (negative U), and there the charge 0 lies 0.27 eV higher by a hydrogen-like estimate.", "Counting from the valence-band top, the study from r²SCAN+rVV10's energies, in HSE06's gap of 0.76 eV on r²SCAN's structure, has (+1/−1) at 0.36 eV.", "The defect's own relaxation in HSE06 gained 0.06 eV at +1 and 0.01 eV at −1.", "These further numbers aren't settled. Another state at a charge of −1 isn't counted, since a rearrangement reached the far half of the cell before the hybrid's own relaxation. If it is counted, then by HSE06's own states, at +1 and −1, (+1/−1) lies 0.35 eV above the valence-band top. In PBEsol the perfect supercell rearranges too, and falls by 0.13 eV, so a rearranged cell's energy may include a gain that isn't the defect's."], "on DD-RSH-CAM": ["The defect's levels aren't settled, since at a charge of −1 a rearrangement reached the far half of the cell. Started from the same rearrangement, the perfect supercell gains nothing that matters in PBEsol, so the rearrangement is the defect's own, and reaches too far for this cell. The study goes on without counting those runs of the defect, so none of the numbers below is settled.", "Our DFT code then relaxed the perfect cell and three of the defect's structures in DD-RSH-CAM, on the same lattice but without dispersion forces. The perfect cell's atoms moved by up to 0.02 Å, which gained 0.02 eV, and the defect's structures were given the same moves beforehand. The valence-band top and the gap of 0.60 eV are DD-RSH-CAM's by our DFT code for the crystal's own cell, whose atoms were relaxed likewise, but on a k-mesh and with its symmetry kept. That hardly changed the gap. DD-RSH-CAM's share of exact exchange falls from 100% at short range to 3% at long range, which is the inverse of the crystal's electronic permittivity, and is half way between at 0.4 Å.", "At each structure's end our DFT code searched for a lower electronic state, with the net spin free. The atoms were held in that search, so it can miss a state that is lower only once they have moved. For the states that count it found none more than 0.03 eV lower.", "As the Fermi level rises through the gap, the defect's charge goes from +1 to −1. (+1/−1) lies 0.41 eV above the valence-band top and 0.20 eV below the conduction-band bottom. It takes more than one electron at once (negative U), and there the charge 0 lies 0.20 eV higher by a hydrogen-like estimate.", "Counting from the valence-band top, the study from r²SCAN+rVV10's energies, in HSE06's gap of 0.8 eV, has (+1/−1) at 0.36 eV. That puts (+1/−1) 0.40 eV below HSE06's conduction-band bottom.", "The defect's own relaxation in DD-RSH-CAM gained 0.06 eV at +1 and 0.03 eV at −1.", "These further numbers aren't settled. Another state at a charge of −1 isn't counted, since a rearrangement reached the far half of the cell before the hybrid's own relaxation. If it is counted, then by DD-RSH-CAM's own states, at +1 and −1, (+1/−1) lies 0.28 eV above the valence-band top. In PBEsol the perfect supercell rearranges too, and falls by 0.13 eV, so a rearranged cell's energy may include a gain that isn't the defect's."]}, "run_times": ["HSE06 single point, with a search for lower states, in our DFT code (50 atoms): 1,056 s on 8 vCPUs (Intel Xeon).", "HSE06 relaxation, with a search for lower states, in our DFT code, 4 runs (50 to 51 atoms): 527 to 709 s each on 8 vCPUs (AMD EPYC).", "HSE06 band edges of the host in our DFT code, 2 runs (10 atoms): 48 to 109 s each on 16 vCPUs (AMD EPYC).", "HSE06 relaxation of the host's own cell in our DFT code (10 atoms): 131 s on 8 vCPUs (Intel Xeon).", "DD-RSH-CAM single point, with a search for lower states, in our DFT code (50 atoms): 1,022 s on 8 vCPUs (Intel Xeon).", "DD-RSH-CAM relaxation, with a search for lower states, in our DFT code, 4 runs (50 to 51 atoms): 517 to 1,631 s each on 8 vCPUs (AMD EPYC, Intel Xeon).", "DD-RSH-CAM band edges of the host in our DFT code, 2 runs (10 atoms): 69 to 211 s each on 16 vCPUs (AMD EPYC, Intel Xeon).", "DD-RSH-CAM relaxation of the host's own cell in our DFT code (10 atoms): 118 s on 8 vCPUs (Intel Xeon)."]}